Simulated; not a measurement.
{"formula": "Ac2RuO6H", "space_group": "P2_1/c", "property": "orbital make-up of the electronic states", "method": {"name": "r²SCAN, with Löwdin's projections of the states", "program": "our DFT code", "known_error": "In our tests on 61 crystals, our DFT code and VASP agreed within 0.05 eV on a centre and 1 point on a share nine times in ten, but another choice of orbitals often changes a share by 10 to 60% of itself, and typically moves a centre by 0.1 eV, or by 0.3 for an early metal's d and 0.7 for a metal's p."}, "notes": ["Our DFT code projects the states on free atoms' orbitals, made orthogonal by Löwdin's method, and our own script averages over energy, so counts and shares are approximate.", "A shell's centre is the mean energy of the middle 80% of its filled states, over all its element's atoms, and its marks are the means around their 10% and 90% points. Its count includes its share of the bonds, so a formally empty shell has one too.", "What a shell has below the lowest energy that is counted, as in the 2s bands of N, O and F, is left out, so its count can be short.", "Energies are from the valence-band top, and states are counted down to −12 eV. A shell may have gaps between its marks, so its centre is a mean and needn't be a level. Weight in a distant band can pull a mark far out, and the centre too.", "The shares of the highest filled and the lowest empty state are means over any states that are degenerate with them. Those within 0.3 eV can differ, since a flatter band nearby can outweigh that state.", "The rest of the states lies in shells that aren't named, such as most elements' outer s, or in no orbital, as between the atoms. Most metals' empty p shells aren't projected on, so their neighbours' counts and shares take in part of that weight.", "The d shell of Ac is wide enough to take in part of the neighbours' states, so its weight in the filled states can be too high.", "The f shell of Ac is empty in the free atom, so its count is mixed in from other states, and its weight in the filled states depends much on the projection.", "The values leave out spin–orbit coupling.", "The remaining notes are on the crystal's structure and ground state.", "The magnetic orders were compared without spin–orbit coupling, which is strong on Ru, and can change which is lowest.", "r²SCAN can choose the wrong magnetic order, or give one to a crystal that really has none."], "caution": "The crystal's structure or ground state is in some doubt; see the notes after the results.", "values": {"filled_shells": {"Ac 6d": {"electrons_per_atom": 1.0, "centre_eV": -3.03, "lower_mark_eV": -5.2, "upper_mark_eV": -1.2}, "Ac 5f": {"electrons_per_atom": 0.4, "centre_eV": -2.48, "lower_mark_eV": -5.0, "upper_mark_eV": -0.9}, "Ru 4d": {"electrons_per_atom": 5.5, "centre_eV": -3.93, "lower_mark_eV": -5.7, "upper_mark_eV": -0.3}, "O 2p": {"electrons_per_atom": 4.7, "centre_eV": -2.6, "lower_mark_eV": -5.2, "upper_mark_eV": -0.9}, "H 1s": {"electrons_per_atom": 0.3, "centre_eV": -6.53, "lower_mark_eV": -7.3, "upper_mark_eV": -3.4}}, "shares_within_0.3_eV_of_the_valence_band_top_percent": {"O 2p": 56, "Ru 4d": 35, "Ac 6d": 3, "Ac 5f": 2, "the rest": 4}, "shares_within_0.3_eV_of_the_conduction_band_bottom_percent": {"Ru 4d": 61, "O 2p": 30, "Ac 6d": 4, "Ac 5f": 2, "the rest": 2}, "shares_of_the_highest_filled_state_percent": {"O 2p": 62, "Ru 4d": 32, "Ac 5f": 1, "Ac 6d": 1, "the rest": 4}, "shares_of_the_lowest_empty_state_percent": {"Ru 4d": 64, "O 2p": 25, "Ac 6d": 6, "Ac 5f": 1, "the rest": 3}}, "structure": {"cell": {"a": 4.946, "b": 8.796, "c": 7.274, "beta": 116.1}, "sites": [["Ac", "4e", 0.4171, 0.1912, 0.6142], ["Ru", "2a", 0, 0, 0], ["O", "4e", 0.1537, 0.7087, 0.533], ["O", "4e", 0.2758, 0.0672, 0.8867], ["O", "4e", 0.3071, 0.0594, 0.2739], ["H", "2b", 0.5, 0, 0]], "relaxed_in": "r²SCAN", "starting_structure": "a calculated one from the Alexandria database"}, "ground_state": {"method": "r²SCAN", "program": "our DFT code", "energy_above_hull_meV_per_atom": 39, "magnetic_order": "antiferromagnetic"}, "notes_on_the_results": {"notes": ["The remaining notes are on the crystal's structure and ground state.", "Without a U, the gap in r²SCAN of a compound with moments on an open d shell can be several times too narrow."]}, "run_times": {"this_property": ["Our DFT code, r²SCAN single point with density of states (40 atoms, 36 k-points, 392-point k-mesh for the density of states, spin-polarised): 15 min on 16 vCPUs (Intel Xeon)."]}}